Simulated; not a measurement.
{"formula": "MnSnO(PO4)", "space_group": "P-1", "property": "refractive index and optical absorption", "method": {"name": "r²SCAN+U by independent particles, moved to HSE06's gap, without excitons, local fields, phonons or spin–orbit coupling", "program": "dft", "known_error": "We have no test on magnets, and in our tests on 54 other crystals with direct gaps over 1.2 eV, it missed the refractive index measured below the gap by 3% on average."}, "notes": ["In a magnet one shift for all transitions is crude, and those within an ion's own shell, which colour many such crystals, are missing.", "The onsets share the error of HSE06's gap. In our tests on eight chalcogenides of divalent manganese, HSE06 missed the measured gap by 0.3 eV on average, and was about 1 eV too narrow in the one oxide.", "The remaining notes are on the crystal's structure and ground state.", "In our tests on oxides of divalent Mn or Ni, the gap in r²SCAN with a U was mostly too narrow, by up to 1.8 eV.", "r²SCAN+U can choose the wrong magnetic order, or give one to a crystal that really has none."], "structure": {"cell": {"a": 5.248, "b": 6.229, "c": 6.494, "alpha": 104.55, "beta": 110.14, "gamma": 97.89}, "sites": [["Mn", "2i", 0.1648, 0.1134, 0.2923], ["Sn", "2i", 0.4167, 0.7231, 0.9727], ["P", "2i", 0.1729, 0.6658, 0.3869], ["O", "2i", 0.0451, 0.4196, 0.2131], ["O", "2i", 0.0601, 0.2295, 0.5838], ["O", "2i", 0.2485, 0.0152, 0.9561], ["O", "2i", 0.335, 0.8091, 0.2846], ["O", "2i", 0.3975, 0.6726, 0.6189]], "relaxed_in": "r²SCAN+U (U = 1.7 eV on Mn)", "starting_structure": "a calculated one from the Open Quantum Materials Database"}, "values": {"refractive_index_at_long_wavelengths": 2.01, "electronic_permittivity": 4.02, "refractive_index_at_589_nm": 2.11, "refractive_index_at_589_nm_by_polarisation": {"at 20° from c": 1.95, "at 20° from a": 2.03, "at 8° from b": 2.34}, "birefringence_at_long_wavelengths": 0.261, "birefringence_at_589_nm": 0.397, "abbe_number": null, "onset_of_direct_absorption_at_1_per_μm_eV": 2.68, "onset_above_band_gap_eV": 0.35, "onset_of_direct_absorption_at_10_per_μm_eV": 3.52, "direct_absorption_at_589_nm_per_μm": 0, "efficiency_of_an_ideal_solar_cell_0.5_μm_thick_by_direct_absorption_percent": 9.7}, "ground_state": {"method": "r²SCAN+U", "program": "dft", "energy_above_hull_meV_per_atom": 56, "magnetic_order": "antiferromagnetic"}, "notes_on_the_results": {"notes": ["Every transition is moved up by 0.86 eV, which makes the least direct gap 2.43 eV, as in HSE06. The band gap in HSE06 is 2.33 eV, and without phonons nothing is absorbed between the two.", "The transition across r²SCAN+U's least direct gap is forbidden or nearly so: its Kane energy 2|p|²/m is under 0.01 eV. The first transition at that point whose mean Kane energy is 1 eV or more lies 1.89 eV higher.", "Some polarisation reaches 1 per μm at 2.51 eV, and at 2.83 eV all of them do, a spread of 0.32 eV. The first polarisation lies at 54° from a and the last at 22° from c, 62° apart.", "Up to 9 eV, the mean ε₂, smoothed by 0.1 eV, has peaks of 1.0 at 3.0 eV, 2.7 at 4.1 eV and 3.1 at 8.4 eV.", "The mean index rises by 0.1423 from 656 to 486 nm, for an Abbe number of 7.8, which doesn't count, since the crystal absorbs at or near those wavelengths.", "Sunlight (AM1.5G) offers 8.5 mA/cm² above the band gap of 2.33 eV, of which a film 500 nm thick on a mirror, with no reflection at its front, absorbs 5.2 by direct transitions. With only the radiative loss of a perfect absorber with that gap, a film's efficiency would be 9.7%."]}, "run_times": {"this_property": ["HSE06 single point with band energies (32 atoms, 18 k-points, bands at 8 k-points, spin-polarised): 59 s on 16 vCPUs (AMD EPYC).", "r²SCAN+U single point with independent-particle optics (32 atoms, 120 k-points, 234 bands, k·p interpolation between the k-points, spin-polarised): 2.7 min on 16 vCPUs (AMD EPYC).", "r²SCAN+U single point with independent-particle optics (32 atoms, 120 k-points, 1 k-point for the optics, 64 empty bands, spin-polarised): 60 s on 16 vCPUs (AMD EPYC).", "Together these used 75 vCPU-minutes."]}}